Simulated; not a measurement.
{"formula": "Cs2CoF4", "space_group": "I4/mmm", "property": "band gap", "method": {"name": "HSE06, without phonons or spin–orbit coupling", "program": "dft", "known_error": "In our tests on 44 magnetic insulators of 3d metals, HSE06 missed the measured gap, mostly an edge of absorption, by 0.7 eV on average, and was usually too wide."}, "notes": ["Whether the gap is direct is judged in the zone of the magnetic cell, which is twice as large as the crystal's primitive cell and folds its bands.", "Excitations within a partly filled d shell can absorb light far below this gap.", "The remaining notes are on the crystal's structure and ground state.", "r²SCAN+U can choose the wrong magnetic order, or give one to a crystal that really has none."], "values": {"band_gap_eV": 5.09, "gap_type": "direct", "least_direct_gap_eV": 5.09, "sizes_of_the_largest_moments_within_atomic_spheres_μB": {"Co": 2.63}}, "structure": {"cell": {"a": 4.255, "c": 14.591}, "sites": [["Cs", "4e", 0, 0, 0.3524], ["Co", "2a", 0, 0, 0], ["F", "4c", 0, 0.5, 0], ["F", "4e", 0, 0, 0.1374]], "relaxed_in": "r²SCAN+U (U = 2.3 eV on Co)", "starting_structure": "a calculated one from the Alexandria database"}, "ground_state": {"method": "r²SCAN+U", "program": "dft", "energy_above_hull_meV_per_atom": 0, "band_gap_eV": 3.87, "magnetic_order": "antiferromagnetic"}, "run_times": {"this_property": ["HSE06 single point with band energies (14 atoms, 3×3×3 k-mesh, bands at 8 k-points, spin-polarised): 23 s on 16 vCPUs (Intel Xeon)."]}}